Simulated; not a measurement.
{"formula": "ScIr2", "space_group": "Fd-3m", "property": "phonon-limited electrical resistivity", "method": {"name": "An attempt at harmonic phonons and their coupling to the electrons by linear response in r²SCAN, without spin–orbit coupling", "program": "dft", "known_error": "In our tests, several metals that have been made had an imaginary phonon in PBEsol, and of the 48 that didn't, three had one in r²SCAN."}, "notes": ["The remaining notes are on the crystal's structure and ground state.", "A real form can lie above another if it is made at high pressure or temperature. DFT can also misrank two forms, as r²SCAN puts rutile above anatase, and hcp Co above bcc."], "caution": "The crystal's structure or ground state is in some doubt; see the notes after the results.", "values": {"resistivity_300K_microohm_cm": null}, "structure": {"origin_choice": 2, "cell": {"a": 7.359}, "sites": [["Sc", "8a", 0.125, 0.125, 0.125], ["Ir", "16d", 0.5, 0.5, 0.5]], "relaxed_in": "r²SCAN", "starting_structure": "a measured one from the Crystallography Open Database"}, "ground_state": {"method": "r²SCAN", "program": "dft", "energy_above_hull_meV_per_atom": 37, "magnetic_order": "none"}, "notes_on_the_results": {"notes": ["No value is given. In r²SCAN it has an imaginary harmonic phonon, of 6.0i meV at Γ. The crystal may distort, or be held by its atoms' own motion, or the functional may be wrong. Over the three modes of that frequency, Ir has 100% of the atoms' mean square displacement. Of the mean square motion between Ir and its nearest neighbours (Ir), nearly all is across the bonds. Spin–orbit coupling is left out, which may matter with Ir.", "The remaining notes are on the crystal's structure and ground state.", "The crystal lies 37 meV per atom above another structure of this formula, one from OQMD in space group P6_3/mmc."]}, "run_times": {"this_property": ["r²SCAN single point, 2 runs (6 atoms): 6 s (5×5×5 k-mesh) and 6 s (1,024 k-points) on 4 vCPUs (Intel Xeon).", "r²SCAN relaxation (6 atoms, 7×7×7 k-mesh, 3 steps): 8 s on 4 vCPUs (Intel Xeon).", "r²SCAN DFPT electron–phonon coupling with its ground state, Boltzmann resistivity and Eliashberg equations, stopped early after an imaginary phonon (6 atoms, 432 k-points, 16-point q-mesh): 2.4 min on 16 vCPUs (Intel Xeon).", "Together these used 39 vCPU-minutes."]}}